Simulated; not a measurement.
{"formula": "SrAg2NiF6", "space_group": "P2_1/c", "property": "surface energy and band edges", "of": {"face": "(0 0 1)", "terminations": ["2 F, with SrNi at 0.56 Å beneath it as cut", "F, with 2 Ag at 0.22 Å beneath it as cut"]}, "method": {"name": "r²SCAN+U (U = 2.4 eV on Ni) on a slab, with HSE06 for the band edges that are marked so", "program": "dft", "known_error": "Magnets with a gap are untested, and on ten faces of other crystals ionisation energies were on average 0.8 eV too low in r²SCAN and 0.4 eV off in HSE06, and up to 1.7 and 1.1 too low. No slab in those tests had a U."}, "notes": ["The slab was started in the crystal's magnetic order, and no other was tried at the face.", "The band edges are the crystal's own, and leave out the face's states in the gap, which either side may hold.", "The moments are sizes, for each element's outermost atoms, however deep those lie. Each is within a sphere whose radius is about 0.4 of its atom's shortest bond, so a change in that bond at the face changes the value by that alone.", "The cut breaks 11.5 Ag–F (2.40 to 2.68 Å), 2.9 Ni–F (2.03 Å) and 2.9 Sr–F (2.42 Å) bonds per nm², for the two new faces together.", "The slab's two sides differ, so its energy and stress are their means, and any pair of numbers is in the order of the terminations.", "With a U, the d or f electrons at a face may have several states, and no other was sought.", "The slab is bare and stoichiometric. A learned potential (PET-OMat) chose its cut and starting positions, from which r²SCAN+U relaxed it, with its middle held. A reconstruction may have been missed.", "The remaining notes are on the crystal's structure and ground state.", "In our tests on five chlorides and bromides, the gap in r²SCAN with a U was up to 1.5 eV too narrow. We have tested no fluoride, whose gap may be several eV too narrow.", "r²SCAN+U can choose the wrong magnetic order, or give one to a crystal that really has none."], "caution": "The crystal's structure or ground state is in some doubt; see the notes after the results.", "values": {"mean_surface_energy_J_per_m2": 0.51, "ionisation_energy_eV": [5.83, 6.51], "electron_affinity_eV": [3.31, 3.99], "ionisation_energy_hse06_eV": [6.85, 7.46], "electron_affinity_hse06_eV": [2.87, 3.47], "filled_surface_states_above_valence_top_eV": 0.36, "mean_tensile_surface_stress_averaged_over_directions_N_per_m": 0.4, "outer_atoms_move_out_from_slab_middle_A": [{"F": {"least": -0.16, "greatest": -0.04}}, {"F": -0.09}], "moment_within_spheres_of_topmost_atoms_μB": [{"Ni": 1.71}, {"Ni": 1.75}], "their_moment_within_spheres_in_the_crystal_μB": [{"Ni": 1.75}, {"Ni": 1.75}]}, "structure": {"cell": {"a": 5.79, "b": 5.989, "c": 10.022, "beta": 123.95}, "sites": [["Ag", "4e", 0.2725, 0.059, 0.7518], ["Sr", "2a", 0, 0, 0], ["Ni", "2d", 0.5, 0, 0.5], ["F", "4e", 0.1535, 0.0567, 0.277], ["F", "4e", 0.2845, 0.6786, 0.0626], ["F", "4e", 0.4025, 0.2217, 0.072]], "relaxed_in": "r²SCAN+U (U = 2.4 eV on Ni)", "starting_structure": "a calculated one from the Alexandria database", "slab": {"atoms": 60, "thickness_A": 24.9, "surface_cell": {"a": 5.79, "b": 5.99, "gamma": 90.0}}}, "ground_state": {"method": "r²SCAN+U", "program": "dft", "energy_above_hull_meV_per_atom": 62, "magnetic_order": "ferromagnetic", "kind_of_order_is_decided_in_this_method": false}, "notes_on_the_results": {"notes": ["The remaining notes are on the crystal's structure and ground state.", "The magnetic order is undecided, since the lowest states are too close to rank with confidence."]}, "run_times": {"this_property": ["The learned potential PET-OMat, first guess at the structure, which DFT may not use (20 atoms): 8 s on 4 vCPUs (AMD EPYC).", "The learned potential PET-OMat, screening and relaxations of candidate slabs, 3 runs (at most 96 atoms): from 75 s (1 face) to 9.0 min (14 faces) on 16 vCPUs (AMD EPYC), summing to 13 min.", "r²SCAN+U single point, 13 runs (spin-polarised): from 17 s (20 atoms, 48 k-points) to 2.9 min (60 atoms, 16 k-points, cell with vacuum) on 16 vCPUs (Intel Xeon), summing to 16 min.", "r²SCAN+U relaxation in a fixed cell, 6 runs (spin-polarised, cell with vacuum): from 72 s (40 atoms, 9 k-points, 5 steps) to 3.4 min (60 atoms, 9 k-points, 5 steps) on 16 vCPUs (Intel Xeon), summing to 15 min.", "r²SCAN+U single point with band energies, 3 runs (60 atoms, spin-polarised, cell with vacuum): from 5.0 min (12 k-points, bands at 22 k-points) to 9.3 min (16 k-points, bands at 38 k-points) on 16 vCPUs (Intel Xeon), summing to 20 min.", "r²SCAN+U single point with band energies (20 atoms, 24 k-points, bands at 1 k-point, spin-polarised): 51 s on 4 vCPUs (Intel Xeon).", "HSE06 single point, 4 runs (spin-polarised): from 62 s (20 atoms, 24 k-points) to 6.4 min (40 atoms, 9 k-points, cell with vacuum) on 16 vCPUs (Intel Xeon), summing to 18 min.", "Together these used 22 vCPU-hours.", "These runs were for 3 cuts of its faces together."]}}